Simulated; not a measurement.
{"formula": "VWPt4", "space_group": "P4/mmm", "property": "orbital make-up of the electronic states", "method": {"name": "r²SCAN, with Löwdin's projections of the states", "program": "our DFT code", "known_error": "In our tests on 61 crystals, our DFT code and VASP agreed within 0.05 eV on a centre and 1 point on a share nine times in ten, but another choice of orbitals often changes a share by 10 to 60% of itself, and typically moves a centre by 0.1 eV, or by 0.3 for an early metal's d and 0.7 for a metal's p."}, "notes": ["Our DFT code projects the states on free atoms' orbitals, made orthogonal by Löwdin's method, and our own script averages over energy, so counts and shares are approximate.", "A shell's centre is the mean energy of the middle 80% of its filled states, over all its element's atoms, and its marks are the means around their 10% and 90% points. Its count includes its share of the bonds, so a formally empty shell has one too.", "Energies are from the Fermi level, and states are counted down to −12 eV, or −17 for V 3d and W 5d. A shell may have gaps between its marks, so its centre is a mean and needn't be a level. Weight in a distant band can pull a mark far out, and the centre too.", "Densities of states are of both spins, and are converged to about 5%, except beside narrow peaks and in dips. Those at the Fermi level are averaged over about 0.1 eV, so beside a steep edge they take in its tail.", "The rest of the states lies in shells that aren't named, such as most elements' outer s, or in no orbital, as between the atoms. Most metals' empty p shells aren't projected on, so their neighbours' counts and shares take in part of that weight.", "These states are calculated without spin–orbit coupling, which would split Pt 5d and W 5d."], "caution": "The crystal's structure or ground state is in some doubt; see the notes after the results.", "structure": {"cell": {"a": 2.753, "c": 11.864}, "sites": [["V", "1a", 0, 0, 0], ["W", "1d", 0.5, 0.5, 0.5], ["Pt", "2g", 0, 0, 0.3379], ["Pt", "2h", 0.5, 0.5, 0.1554]], "relaxed_in": "r²SCAN", "starting_structure": "a calculated one from the Alexandria database"}, "values": {"filled_shells": {"V 3d": {"electrons_per_atom": 3.8, "centre_eV": -1.95, "lower_mark_eV": -5.0, "upper_mark_eV": -0.3}, "W 5d": {"electrons_per_atom": 4.9, "centre_eV": -3.53, "lower_mark_eV": -6.7, "upper_mark_eV": -0.6}, "Pt 5d": {"electrons_per_atom": 8.9, "centre_eV": -3.92, "lower_mark_eV": -6.3, "upper_mark_eV": -1.5}}, "states_at_the_fermi_level_per_eV_per_atom": 0.61, "mean_states_per_eV_per_atom_in_ranges_from_the_fermi_level": {"−1.5 to 0 eV": 0.77, "−0.3 to 0 eV": 0.67, "0 to 0.3 eV": 0.52, "0 to 1.5 eV": 0.64}, "shares_at_the_fermi_level_percent": {"Pt 5d": 38, "V 3d": 34, "W 5d": 18, "the rest": 9}, "states_at_the_fermi_level_per_eV_per_atom_of_its_element": {"V 3d": 1.26, "W 5d": 0.67, "Pt 5d": 0.35}}, "ground_state": {"method": "r²SCAN", "program": "our DFT code", "energy_above_hull_meV_per_atom": 33, "magnetic_order": "antiferromagnetic"}, "notes_on_the_results": {"notes": ["Within 1.5 eV of the Fermi level the density of states, per eV and atom and averaged over about 0.1 eV, is highest (1.06) at the lower end of that range. Within 1.5 eV of the Fermi level it is lowest (0.47) at +0.15 eV.", "The remaining notes are on the crystal's structure and ground state.", "Only some starts reach its moments, and DFT often gives such a metal moments that the real one lacks, so this one's may not be real."]}, "run_times": {"this_property": ["Our DFT code, r²SCAN single point with density of states (12 atoms, 9×9×9 k-mesh, 17×17×17 k-mesh for the density of states, spin-polarised): 65 s on 16 vCPUs (AMD EPYC)."]}}